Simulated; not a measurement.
{"formula": "LaSiP3", "space_group": "Pna2_1", "property": "refractive index and optical absorption", "method": {"name": "r²SCAN by independent particles, moved to HSE06's gap, without excitons, local fields, phonons or spin–orbit coupling", "program": "dft", "known_error": "In our tests on 54 crystals with direct gaps over 1.2 eV, it missed the refractive index measured below the gap by 3% on average, while Abbe numbers were about a quarter too high, and absorption near the edge was often only half the measured."}, "notes": ["r²SCAN misplaces the f levels of La, so the transitions from or to them are unreliable.", "The onsets share the error of HSE06's gap. In our tests on 150 semiconductors to which it gave 1 to 4 eV, HSE06 missed the measured gap by 0.3 eV on average, and was up to about 1 eV too narrow in ionic ones.", "Coordinates of k are in the reciprocal axes of the conventional cell."], "caution": "Some of these results are doubtful; see the notes after them.", "values": {"refractive_index_at_long_wavelengths": 3.25, "electronic_permittivity": 10.6, "refractive_index_at_589_nm": 3.81, "refractive_index_at_589_nm_by_polarisation": {"along a": 3.6, "along b": 3.93, "along c": 3.9}, "birefringence_at_long_wavelengths": 0.161, "birefringence_at_589_nm": 0.336, "abbe_number": null, "onset_of_direct_absorption_at_1_per_μm_eV": 1.5, "onset_above_band_gap_eV": 0.39, "onset_of_direct_absorption_at_10_per_μm_eV": 2.32, "direct_absorption_at_589_nm_per_μm": 6.2, "efficiency_of_an_ideal_solar_cell_0.5_μm_thick_by_direct_absorption_percent": 22.1}, "structure": {"cell": {"a": 5.991, "b": 25.537, "c": 5.79}, "sites": [["La", "4a", 0.0253, 0.0899, 0.001], ["La", "4a", 0.0263, 0.4004, 0.5], ["Si", "4a", 0.0519, 0.794, 0.0803], ["Si", "4a", 0.1181, 0.2905, 0.0771], ["P", "4a", 0.0188, 0.3712, 0.9983], ["P", "4a", 0.025, 0.7877, 0.4675], ["P", "4a", 0.0297, 0.1244, 0.4989], ["P", "4a", 0.096, 0.2824, 0.4649], ["P", "4a", 0.1794, 0.5025, 0.2], ["P", "4a", 0.1809, 0.5023, 0.8071]], "relaxed_in": "r²SCAN", "starting_structure": "a calculated one from the Alexandria database"}, "ground_state": {"method": "r²SCAN", "program": "dft", "energy_above_hull_meV_per_atom": 0, "magnetic_order": "none"}, "notes_on_the_results": {"notes": ["Every transition is moved up by 0.43 eV, which makes the least direct gap 1.14 eV, as in HSE06. The band gap in HSE06 is 1.11 eV, and without phonons nothing is absorbed between the two.", "The transition across r²SCAN's least direct gap, at a point near k = (0.47, 0.08, 0.02), is forbidden or nearly so: its Kane energy 2|p|²/m is under 0.01 eV. The first transition at that point whose mean Kane energy is 1 eV or more lies 1.51 eV higher.", "Direct absorption that is under 1 per μm, but can still matter in a thick piece, begins at the least direct gap of 1.14 eV.", "Some polarisation reaches 1 per μm at 1.42 eV, and at 1.61 eV all of them do, a spread of 0.18 eV. By axis, it is first reached at 1.42 eV along a, 1.61 eV along b and 1.42 eV along c.", "Up to 8 eV, the mean ε₂, smoothed by 0.1 eV, has a peak of 15 at 4.6 eV.", "Light of 589 nm lies above the direct gap, so the index there is the real part of a complex one, which we haven't tested and which can change fast with the wavelength. The mean index rises by 0.1116 from 656 to 486 nm, for an Abbe number of 25.2, which doesn't count, since the crystal absorbs at or near those wavelengths.", "Sunlight (AM1.5G) offers 44.0 mA/cm² above the band gap of 1.11 eV, of which a film 500 nm thick on a mirror, with no reflection at its front, absorbs 29.7. With only the radiative loss of a perfect absorber with that gap, a film's efficiency would be 22.1%.", "The remaining notes are on the crystal's structure and ground state.", "At its size, the gap in r²SCAN is typically 20 to 40% too narrow, by our tests, and can be under half the real one."]}, "run_times": {"this_property": ["HSE06 single point with band energies (40 atoms, 12 k-points, bands at 10 k-points): 80 s on 32 vCPUs (AMD EPYC).", "r²SCAN single point with independent-particle optics (40 atoms, 40 k-points, 20-point k-mesh for the optics, 381 bands, k·p interpolation between the k-points): 1.7 min on 16 vCPUs (AMD EPYC).", "r²SCAN single point with independent-particle optics (40 atoms, 40 k-points, 1 k-point for the optics, 153 empty bands): 83 s on 16 vCPUs (AMD EPYC).", "Together these used 92 vCPU-minutes."]}}